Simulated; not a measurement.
{"formula": "Y2Br2Cl", "space_group": "C2/m", "property": "band gap", "method": {"name": "HSE06, without phonons or spin–orbit coupling, but for the values that name the coupling", "program": "dft", "known_error": "In our tests on 150 semiconductors to which it gave 1 to 4 eV, HSE06 missed the measured gap by 0.3 eV on average, and was up to about 1 eV too narrow in ionic ones."}, "notes": ["HSE06's band edges were sought on its k-mesh, at points where the ground state's bands lie at or near their edges, and where its own levels pointed to a narrower gap. So a place that symmetry doesn't fix is usually taken from those bands, and is only rough.", "Coordinates of k are in the reciprocal axes of the conventional cell."], "caution": "The crystal's structure or ground state is in some doubt; see the notes after the results.", "values": {"band_gap_eV": 1.21, "gap_type": "indirect", "valence_top_at": "zone-boundary point k = (1, 0, −0.5)", "conduction_bottom_at": "near k = (1, 0.41, 0)", "least_direct_gap_eV": 1.29, "least_direct_gap_at": "zone-boundary point k = (0, 0, 0.5)", "band_gap_with_spin_orbit_eV": 1.21}, "structure": {"cell": {"a": 15.472, "b": 3.896, "c": 10.313, "beta": 117.35}, "sites": [["Y", "4i", 0.0887, 0, 0.4524], ["Y", "4i", 0.3655, 0, 0.2137], ["Br", "4i", 0.1557, 0, 0.0154], ["Br", "4i", 0.4461, 0, 0.772], ["Cl", "4i", 0.2767, 0, 0.3889]], "relaxed_in": "r²SCAN+rVV10", "starting_structure": "a calculated one from the Open Quantum Materials Database"}, "ground_state": {"method": "r²SCAN+rVV10", "program": "dft", "energy_above_hull_meV_per_atom": 0, "band_gap_eV": 0.85, "magnetic_order": "none"}, "notes_on_the_results": {"notes": ["Spin–orbit coupling doesn't change the gap in r²SCAN on this structure, and so is taken not to change HSE06's.", "The remaining notes are on the crystal's structure and ground state.", "The crystal's strongest bonds, judged by their lengths, formed layers before its relaxation, and now form a three-dimensional network."]}, "run_times": {"this_property": ["HSE06 single point with band energies (10 atoms, 81 k-points, bands at 11 k-points): 24 s on 16 vCPUs (AMD EPYC).", "r²SCAN single point, 2 runs (10 atoms): 5 s (36 k-points) and 14 s (144 k-points) on 4 vCPUs (AMD EPYC).", "r²SCAN single point with band energies (10 atoms, 96 k-points, bands at 142 k-points): 7 s on 16 vCPUs (AMD EPYC).", "r²SCAN single point with band energies (10 atoms, 96 k-points, bands at 33 k-points): 14 s on 4 vCPUs (Intel Xeon).", "r²SCAN+SOC single point with band energies (10 atoms, 60 k-points, with a search for the band edges over many further k-points): 13 s on 16 vCPUs (Intel Xeon).", "Together these used 14 vCPU-minutes.", "Of these, the runs added for a study of the band edges with spin–orbit coupling (methods run: r²SCAN, r²SCAN+SOC) used 7.5 vCPU-minutes.", "A calculation may also rest on runs that weren't added for it."]}}